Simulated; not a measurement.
{"title": "Selective deposition: a molecule's loss from a full layer of OctSH [1-octanethiol] on bare Ru(0001), by H₂ [hydrogen]", "notation": "A star marks what is bound to the surface. Where an atom or a bond is called the face's, it may be the layer's.", "scope": "Only a few sorts of loss were searched, and “the by-product” is whatever leaves the layer. The co-reactant has to react within the layer. Any that splits elsewhere on the metal and diffuses in is left out. No other isomer of what leaves was searched.", "series": [{"series": "Selective deposition: a molecule's loss from a layer of OctSH [1-octanethiol] on each surface, by H₂ [hydrogen]", "what_changes": "the surface"}, {"series": "Selective deposition: a molecule's loss from a layer of each inhibitor on bare Ru(0001), by H₂ [hydrogen]", "what_changes": "the inhibitor"}, {"series": "Selective deposition: a molecule's loss from a layer of OctSH [1-octanethiol] on bare Ru(0001), by each co-reactant", "what_changes": "the co-reactant"}], "method": {"slab": "The slab was cut from the bulk crystal, with 4 atomic layers. The lowest 2 are held at the bulk's places. Its pattern was then repeated in a wider cell. It carries a layer of C₈H₁₇S from OctSH, held by S–Ru bonds (OctSH → C₈H₁₇S* + ½ H₂), with 9 in the cell, or 5.7 per nm². Learned potentials proposed that packing, and it's full by our own criterion. For each sort of loss up to three molecules were tried, from the half that the potential finds better held (or the nearest pairs, for a disulfide), and the easiest is given. A weaker one may go sooner, and the last ones later. For this record DFT relaxed all but the 50 held atoms of the slab's 334 (Ru₁₀₀C₇₂H₁₅₃S₉), in a periodic cell of 13.49 by 13.49 Å at 120° (1.57 nm²) that is 35 Å high.", "dft": "Plane-wave PAW DFT, with a cutoff of 510 eV (around which the plane waves fade out), a 2×2 mesh of k-points shifted from Γ by 0.5 and 0.5 of a step, Gaussian smearing of 0.2 eV and a dipole correction. Each gas is one molecule in a box, at the same cutoff. Structures were converged on r²SCAN+rVV10's own forces, to 0.03 eV/Å unless a doubt says otherwise, by our optimiser, in which a learned potential only chooses the next point. Each energy is then a single point with a search for lower electronic states, magnetic ones included. The values in optB88-vdW, rev-vdW-DF2 and RPBE are such single points on r²SCAN+rVV10's structures, and not those methods' own minima or saddles. RPBE has no dispersion term, so can put a state that dispersion binds, as it does a large adsorbed molecule, far too high.", "search_for_poses": "The bound state is the lowest unreacted one that the searches for reactions met, so only places near the reacting sites were tried.", "search_for_reactions": "The sorts of reaction were chosen by rule, from the molecule's groups and the face's sites. Each was searched with the potential PET-MAD (PET-MAD-S 1.6, learned from r²SCAN without spin), with D3(BJ) added, from many docked starts at a few sites of each kind, by climbing from half-made bonds and by driving them. DFT followed the likeliest paths of the likeliest sorts, going by their tops and by how firmly their products are held. A product is its own path's, and a lower one may lie at another site. A saddle has a negative curvature in DFT, and was followed down on both sides. No barrier was searched for between the gas, the bound state and a path's own start. A lower path, or another reaction altogether, may exist.", "warnings": "The optimiser's points go through the program's interface for dynamics, which can warn of a trajectory's energy whenever the search jumps to an unrelated structure. A real change of electronic state at a given structure shows against its single point, and is then listed as a doubt.", "states": "All of these are r²SCAN+rVV10's, unless a key names another method. An atom's number is its place in the cell, and a bonded neighbour is any atom within about 1.3 times the sum of the covalent radii, which at a saddle can be a mere contact. Energies count from the surface before the step, with any arriving gas far away. An imaginary wavenumber is from DFT's curvature along a direction that the optimiser's model gave, so its size is a lower limit. Where a molecule has no bound empty level, its LUMO is a state of its box. The dipole is the whole cell's, and is positive where its positive end is on top. Lists of vibrations hold the other atoms still, and so can give a smaller imaginary one. Positions are those of the molecule and the atoms that hold it, with the vacuum along +z."}, "known_errors": ["This method's transition states missed our check against measurements: r²SCAN+rVV10 put 18 of 19, mostly of small molecules on silicon and metals, lower against the gas than experiments do, and was off by 0.38 eV on average (76% of their mean size, or 3.7 decades in a rate at 250 °C), and rev-vdW-DF2 by 0.30 eV (59%). A second check judged r²SCAN+rVV10's mean errors by pass marks that we fixed beforehand. Its measurements are mostly of small molecules, and its desorptions mostly of weakly bound ones, near 200 K. The 55 free-energy barriers to desorption from metals were 22% off, mostly too high, which passes, but is no better than guessing one value for all (rev-vdW-DF2 was 30% off, mostly too low, and misses). Without Au and Ag r²SCAN+rVV10's error is 32%, which would miss. The 31 on bare oxides and graphite were 18% off, which passes (rev-vdW-DF2 was 29% off, and misses). The 20 prefactors of desorption were 1.5 decades off, mostly too high, which only just passes, but is no better than guessing one value for all. The 16 free-energy barriers to a first reaction on metals were 26% off, mostly too low, which misses (rev-vdW-DF2 was 26% off, mostly too low, and misses). The 14 free-energy barriers to a layer's decomposition on metals were 51% off, mostly too high, which misses, and is no better than guessing one value for all (rev-vdW-DF2 was 50% off, and misses). The worst was four times too high, in a perfect layer that left its fragments no free site, and 3 more layers gave no value. The 10 chances that a precursor reacts at a collision were 4.2 decades off, too high in 8, which misses, and is no better than guessing one value for all (rev-vdW-DF2 was 4.0 decades off, too high in 8, and misses). About half of those references are our estimates from the dose that saturates a face, whereas the calculation is for its best site. The 12 chances that H₂ or CH₄ reacts at a collision with a metal were 1.6 decades off, too high in 12, which passes (rev-vdW-DF2 was 1.0 decades off, too high in 10, and passes). The 43 full layers' densities were 27% off, which misses. On metals the outcome was right for 42 of 43 molecules that react on heating, and 18 of 27 that leave whole, which misses. Another 5 of its slowest cases hadn't ended. No rate was checked for a precursor of Mo, Ru or Hf, on a native oxide, or for any precursor on a layer.", "Outside the rates, energies are electronic ones, extrapolated to no smearing, with no zero-point, thermal or entropy terms and no spin–orbit coupling. They hold for this slab and coverage, and the slab's size wasn't varied for this case.", "The layer is one small, perfect patch, and its neighbours' rearranging adds noise to every energy. A molecule beside a gap, a step or an earlier loss may go much sooner. One that has made further bonds to the face or to its neighbours, which this layer leaves out, may go much later.", "These are calculated steps on ideal slabs, and no forecast of whether or where a film grows, even where the methods agree. A rule that we built on such steps called 22 of 50 published cases of selective deposition rightly (44%), where always saying “no selectivity” gets 25."], "doubts": ["Some of these results are doubtful; see the notes after them."], "reactions": [{"sort": "the group's replacement by the co-reactant", "equation": "C₈H₁₇S* + H₂ → OctSH + H*", "reacting_bonds": {"where_the_path's_search_began": "at a Ru atom bonded to nine Ru and one S, for the first molecule that was tried", "bonds_to_form": ["H336–S265"], "bonds_to_break": ["H335–H336"], "pairs_that_the_search_drew_together": ["H335–Ru81"], "bonds_free_to_break_or_stay": ["S265–Ru76", "S265–Ru81", "S265–Ru85"]}, "outcome": "Two saddles were found on the path.", "values": [{"quantity": "energy of the highest saddle, from the reactants apart", "eV": {"r²SCAN+rVV10": 0.79, "optB88-vdW": 0.84, "rev-vdW-DF2": 0.85, "RPBE": 1.19}, "agreement": "The slab's 3 methods with dispersion agree on the sign, and span 0.06 eV, or 8% of r²SCAN+rVV10's value. RPBE, without dispersion, has the same sign as r²SCAN+rVV10."}, {"quantity": "largest rise to a saddle on the path itself, between the two states that give it in r²SCAN+rVV10", "definition": "The energy of saddle 2 less that of intermediate 1. It's the path's largest rise from a minimum to a later saddle.", "eV": {"r²SCAN+rVV10": 1.43, "optB88-vdW": 1.31, "rev-vdW-DF2": 1.34, "RPBE": 1.29}, "agreement": "The slab's 3 methods with dispersion span 0.12 eV, or 8% of r²SCAN+rVV10's value."}, {"quantity": "reaction energy with all the products on the surface, from the reactants apart", "eV": {"r²SCAN+rVV10": 0.52, "optB88-vdW": 0.72, "rev-vdW-DF2": 0.64, "RPBE": 0.92}, "agreement": "The slab's 3 methods with dispersion agree on the sign, and span 0.20 eV, or 38% of r²SCAN+rVV10's value. RPBE, without dispersion, has the same sign as r²SCAN+rVV10."}, {"quantity": "reaction energy with the by-product in the gas, from the reactants apart", "eV": {"r²SCAN+rVV10": 2.8, "optB88-vdW": 3.17, "rev-vdW-DF2": 2.68, "RPBE": -0.23}, "agreement": "The slab's 3 methods with dispersion agree on the sign, and span 0.49 eV, or 17% of r²SCAN+rVV10's value. RPBE, without dispersion, has the opposite sign to r²SCAN+rVV10."}, {"quantity": "desorption energy of the by-product, which includes the surface's relaxation afterwards, with no barrier searched for", "eV": {"r²SCAN+rVV10": 2.27, "optB88-vdW": 2.45, "rev-vdW-DF2": 2.04, "RPBE": -1.15}, "agreement": "The slab's 3 methods with dispersion agree on the sign, and span 0.41 eV, or 18% of r²SCAN+rVV10's value. RPBE, without dispersion, has the opposite sign to r²SCAN+rVV10."}], "states": [{"state": "the path's start", "is": "a minimum", "energy_eV": 0.23, "lengths_Å": {"H336–S265": 2.72, "H335–H336": 0.75, "H335–Ru81": 3.81, "S265–Ru76": 2.36, "S265–Ru81": 2.38, "S265–Ru85": 2.43}}, {"state": "saddle 1", "is": "a saddle", "energy_eV": 0.79, "lengths_Å": {"H336–S265": 2.9, "H335–H336": 0.79, "H335–Ru81": 2.19, "S265–Ru76": 2.28, "S265–Ru81": 2.46, "S265–Ru85": 2.44}, "angles_deg": {"H335–H336–S265": 60, "Ru76–S265–H336": 115, "Ru81–S265–H336": 46, "Ru85–S265–H336": 90}, "imaginary_wavenumber_per_cm": 589, "bonded_neighbours_Å": {"Ru76": "S265 2.28, 9 Ru at 2.56 to 2.73", "Ru81": "S265 2.46, 9 Ru at 2.65 to 2.74", "Ru85": "S265 2.44, 9 Ru at 2.57 to 2.73", "S265": "C264 1.85, Ru76 2.28, Ru85 2.44, Ru81 2.46", "H335": "H336 0.79", "H336": "H335 0.79"}, "bader_charges_e": {"Ru76": 0.1, "Ru81": 0.13, "Ru85": 0.1, "S265": -0.4, "H335": -0.04, "H336": -0.01}, "work_function_eV": 2.69, "dipole_e_Å": 2.11}, {"state": "intermediate 1", "is": "a minimum", "energy_eV": -0.9, "lengths_Å": {"H336–S265": 2.88, "H335–H336": 2.68, "H335–Ru81": 3.24, "S265–Ru76": 2.35, "S265–Ru81": 2.37, "S265–Ru85": 2.44}, "bonded_neighbours_Å": {"Ru76": "S265 2.35, 9 Ru at 2.56 to 2.74", "Ru81": "H336 1.86, S265 2.37, 9 Ru at 2.59 to 2.80", "Ru85": "S265 2.44, 9 Ru at 2.57 to 2.74", "S265": "C264 1.85, Ru76 2.35, Ru81 2.37, Ru85 2.44", "H335": "Ru82 1.80, Ru86 1.84, Ru87 1.92", "H336": "Ru90 1.83, Ru86 1.85, Ru81 1.86"}, "bader_charges_e": {"Ru76": 0.09, "Ru81": 0.17, "Ru85": 0.11, "S265": -0.4, "H335": -0.26, "H336": -0.25}, "work_function_eV": 2.68, "dipole_e_Å": 2.12, "other_bonds_since_the_reactants": "Ru81–H336, Ru82–H335, Ru86–H335, Ru86–H336, Ru87–H335 and Ru90–H336 formed"}, {"state": "saddle 2", "is": "a saddle", "energy_eV": 0.53, "lengths_Å": {"H336–S265": 1.47, "H335–H336": 2.2, "H335–Ru81": 1.93, "S265–Ru76": 2.31, "S265–Ru81": 2.53, "S265–Ru85": 2.44}, "angles_deg": {"H335–H336–S265": 150, "Ru76–S265–H336": 110, "Ru81–S265–H336": 49, "Ru85–S265–H336": 103}, "imaginary_wavenumber_per_cm": 40, "bonded_neighbours_Å": {"Ru76": "S265 2.31, 9 Ru at 2.57 to 2.75", "Ru81": "H336 1.92, H335 1.93, S265 2.53, 9 Ru at 2.61 to 2.74", "Ru85": "S265 2.44, 9 Ru at 2.57 to 2.72", "S265": "H336 1.47, C264 1.87, Ru76 2.31, Ru85 2.44, Ru81 2.53", "H335": "Ru86 1.80, Ru82 1.83, Ru81 1.93", "H336": "S265 1.47, Ru81 1.92"}, "bader_charges_e": {"Ru76": 0.06, "Ru81": 0.08, "Ru85": 0.07, "S265": -0.16, "H335": -0.23, "H336": -0.03}, "work_function_eV": 2.6, "dipole_e_Å": 2.19, "other_bonds_since_the_reactants": "Ru82–H335 and Ru86–H335 formed"}, {"state": "the path's end", "is": "a minimum", "energy_eV": 0.52, "lengths_Å": {"H336–S265": 1.39, "H335–H336": 2.47, "H335–Ru81": 1.94, "S265–Ru76": 2.32, "S265–Ru81": 2.72, "S265–Ru85": 2.5}, "bonded_neighbours_Å": {"Ru76": "S265 2.32, 9 Ru at 2.58 to 2.75", "Ru81": "H335 1.94, 9 Ru at 2.56 to 2.74, S265 2.72", "Ru85": "S265 2.50, 9 Ru at 2.57 to 2.73", "S265": "H336 1.39, C264 1.86, Ru76 2.32, Ru85 2.50, Ru81 2.72", "H335": "Ru86 1.80, Ru82 1.84, Ru81 1.94", "H336": "S265 1.39"}, "bader_charges_e": {"Ru76": 0.06, "Ru81": 0.07, "Ru85": 0.07, "S265": -0.09, "H335": -0.25, "H336": -0.03}, "work_function_eV": 2.58, "dipole_e_Å": 2.2, "other_bonds_since_the_reactants": "Ru82–H335 and Ru86–H335 formed"}, {"state": "the surface after the step", "is": "a minimum", "lengths_Å": {"H335–Ru81": 1.91}, "bonded_neighbours_Å": {"Ru76": "9 Ru at 2.54 to 2.72", "Ru81": "H335 1.91, 9 Ru at 2.55 to 2.77", "Ru85": "9 Ru at 2.54 to 2.75", "H335": "Ru86 1.83, Ru82 1.85, Ru81 1.91"}, "bader_charges_e": {"Ru76": -0.04, "Ru81": 0.02, "Ru85": -0.01, "H335": -0.26}, "work_function_eV": 2.75, "dipole_e_Å": 2.07, "other_bonds_since_the_reactants": "Ru82–H335 and Ru86–H335 formed"}, {"state": "the leaving gas", "is": "a molecule of C₈H₁₈S", "lengths_Å": {"H336–S265": 1.34}, "bonded_neighbours_Å": {"S265": "H336 1.34, C264 1.82", "H336": "S265 1.34"}, "bader_charges_e": {"S265": 0.0, "H336": -0.06}, "homo_lumo_gap_eV": {"r²SCAN+rVV10": 5.34}}], "vibrations_at_its_top": {"method": "r²SCAN+rVV10, harmonic, with imaginary wavenumbers written as negative", "moving_atoms": "C8H19RuS", "zero_point_energy_less_the_reactants_eV": 0.05, "wavenumbers_per_cm": [3565, 3087, 3073, 3064, 3033, 3027, 3017, 3005, 3005, 3003, 2995, 2989, 2985, 2982, 2975, 2968, 2963, 2962, 1496, 1490, 1488, 1482, 1473, 1466, 1462, 1461, 1437, 1396, 1383, 1379, 1362, 1330, 1329, 1326, 1317, 1306, 1285, 1276, 1236, 1234, 1201, 1181, 1134, 1077, 1071, 1064, 1053, 1045, 1021, 1001, 998, 925, 899, 844, 780, 751, 742, 733, 728, 668, 599, 488, 449, 374, 331, 294, 286, 262, 261, 214, 200, 198, 193, 169, 166, 157, 153, 138, 131, 127, 97, 94, 75, 67, 59, 48, -591]}, "positions_Å": {"saddle 1": "Ru76 12.16 0.77 12.29; Ru81 10.80 3.10 12.44; Ru85 13.51 3.09 12.29; C257 12.30 1.92 24.55; C258 12.07 1.10 23.28; C259 12.21 1.92 22.01; C260 11.99 1.11 20.74; C261 12.09 1.95 19.47; C262 11.90 1.13 18.20; C263 12.02 1.97 16.93; C264 11.90 1.13 15.68; S265 12.26 2.10 14.14; H266 12.19 1.31 25.45; H267 11.59 2.75 24.61; H268 13.30 2.35 24.55; H269 12.77 0.26 23.25; H270 11.06 0.65 23.31; H271 13.20 2.39 21.98; H272 11.49 2.75 22.03; H273 11.00 0.63 20.78; H274 12.72 0.29 20.70; H275 13.07 2.44 19.44; H276 11.35 2.75 19.50; H277 12.64 0.33 18.17; H278 10.92 0.64 18.22; H279 11.24 2.75 16.93; H280 12.98 2.49 16.94; H281 10.90 0.72 15.53; H282 12.62 0.30 15.68; H335 10.24 3.68 14.47; H336 10.45 4.35 14.12", "the surface after the step": "Ru76 12.12 0.80 12.30; Ru81 10.87 3.10 12.31; Ru82 8.10 3.09 12.37; Ru85 13.45 3.09 12.27; Ru86 9.46 5.48 12.31; H335 9.46 3.94 13.29"}}], "rates": {"about": "Rates are by transition-state theory, from each named method's energies on r²SCAN+rVV10's structures, with a value for each temperature. The spread is the range of the methods' logarithms. rev-vdW-DF2 and optB88-vdW are close kin, so their agreement shows little. Gases are ideal, with their translation, rigid rotation, symmetry number and spin. Calculated vibrations are r²SCAN+rVV10's harmonic ones, of the whole molecule and of the surface's light atoms that it engages. A small imaginary one counts as real, and any under 50 cm⁻¹ is raised to that. Every site is taken to cover 0.2 nm², to match the calculated one, to ignore its neighbours and to trap each molecule that strikes it while it's empty. Desorption follows from that by detailed balance. “At once” marks a constant over kT/h, about 10¹³ s⁻¹, where this theory fails and no spread is given. A reaction's rate is how fast an unreacted site is converted for good, if that were its only reaction. A layer's group that leaves as a molecule counts as lost only once it's in the gas. The rate includes the wait for a molecule, so it can't exceed the collisions, and methods that all reach that limit may still differ on the barrier. Tunnelling, other conformers and a weakly bound molecule's free gliding are left out, so the spread isn't the whole error. These are single steps on an ideal face, and not rates of growth.", "celsius": [150, 250, 350, 450], "gas_pressure_Pa": 10, "log10_collisions_with_a_site_per_second": [5.3, 5.2, 5.2, 5.1], "reactions": [{"equation": "C₈H₁₇S* + H₂ → OctSH + H*", "vibrations": "calculated", "log10_reverse_rate_constant_per_second": {"r²SCAN+rVV10": [10.8, 11.4, 11.9, 12.2], "rev-vdW-DF2": [11.5, 11.9, 12.3, 12.6], "optB88-vdW": [12.5, 12.8, 13.0, "at once"], "spread": [1.7, 1.4, 1.1, null]}, "desorption_of_its_by_product": {"log10_prefactor_per_second_at_250_C": 20.0, "arrhenius_activation_energy_eV_at_250_C": {"r²SCAN+rVV10": 2.22, "rev-vdW-DF2": 1.99, "optB88-vdW": 2.4}, "log10_rate_constant_per_second": {"r²SCAN+rVV10": [-6.4, -1.3, 2.1, 4.5], "rev-vdW-DF2": [-3.7, 0.9, 3.9, 6.1], "optB88-vdW": [-8.5, -3.0, 0.6, 3.3], "spread": [4.8, 3.9, 3.3, 2.8]}}, "log10_chance_that_a_colliding_molecule_reacts_before_it_leaves": {"r²SCAN+rVV10": [-28.6, -22.3, -18.0, -14.9], "rev-vdW-DF2": [-27.3, -21.2, -17.0, -14.1], "optB88-vdW": [-33.1, -25.8, -21.0, -17.5], "spread": [5.8, 4.6, 4.0, 3.4]}, "log10_rate_per_site_per_second": {"r²SCAN+rVV10": [-23.8, -17.0, -12.8, -9.7], "rev-vdW-DF2": [-22.0, -16.0, -11.9, -8.9], "optB88-vdW": [-27.8, -20.6, -15.8, -12.3], "spread": [5.8, 4.6, 3.9, 3.4]}}]}, "notes_on_the_results": {"doubts": ["The layer is crowded, in that its weakest molecule gains 1.1 eV less than a lone one in r²SCAN+rVV10. Any one molecule's loss can relieve that, so a fast loss may only thin the layer.", "No bound state of the whole molecule was found."]}, "run_times": ["r²SCAN+rVV10 relaxation, with the learned potential PET-MAD choosing the steps, 6 runs (309 to 336 atoms): 212 to 962 s each on 32 vCPUs (AMD EPYC, Intel Xeon).", "r²SCAN+rVV10 single point, with a search for lower electronic states, 11 runs (309 to 336 atoms): 1,354 to 4,189 s each on 32 vCPUs (AMD EPYC, Intel Xeon).", "r²SCAN+rVV10 relaxation of a molecule in the DFT code, with the learned potential PET-MAD choosing the steps, 2 runs (2 to 27 atoms): 15 to 48 s each on 8 vCPUs (AMD EPYC).", "r²SCAN+rVV10 single point of a molecule in the DFT code, with a search for lower electronic states, 2 runs (2 to 27 atoms): 15 to 50 s each on 8 vCPUs (AMD EPYC).", "search for the step's paths with the learned potential PET-MAD and D3(BJ) (336 atoms): 6,840 s on 32 vCPUs (AMD EPYC).", "r²SCAN+rVV10 search for saddles and their ends in the DFT code, with the learned potential PET-MAD choosing the steps, 3 runs (336 atoms): 2,975 to 12,158 s each on 32 vCPUs (AMD EPYC, Intel Xeon).", "anneals by molecular dynamics, and relaxations with a learned potential, and not DFT (309 atoms): 33 s on one shared H100.", "rev-vdW-DF2 single point of a molecule in the DFT code, with a search for lower electronic states, 2 runs (2 to 27 atoms): 9 to 25 s each on 8 vCPUs (AMD EPYC).", "optB88-vdW single point of a molecule in the DFT code, with a search for lower electronic states, 2 runs (2 to 27 atoms): 10 to 27 s each on 8 vCPUs (AMD EPYC).", "RPBE single point of a molecule in the DFT code, with a search for lower electronic states, 2 runs (2 to 27 atoms): 5 to 14 s each on 8 vCPUs (AMD EPYC).", "rev-vdW-DF2 single point, with a search for lower electronic states (334 atoms): 710 s on 32 vCPUs (Intel Xeon).", "optB88-vdW single point, with a search for lower electronic states (334 atoms): 661 s on 32 vCPUs (AMD EPYC).", "RPBE single point, with a search for lower electronic states (334 atoms): 1,688 s on 32 vCPUs (Intel Xeon).", "rev-vdW-DF2 single points on 6 structures in the DFT code, with a search for lower electronic states (336 atoms): 6,479 s on 32 vCPUs (Intel Xeon).", "optB88-vdW single points on 6 structures in the DFT code, with a search for lower electronic states (336 atoms): 3,324 s on 32 vCPUs (AMD EPYC).", "RPBE single points on 6 structures in the DFT code, with a search for lower electronic states (336 atoms): 8,944 s on 32 vCPUs (Intel Xeon).", "r²SCAN+rVV10 force constants by finite differences in the DFT code, 10 runs (309 to 336 atoms): 629 to 11,615 s each on 32 vCPUs (AMD EPYC, Intel Xeon).", "r²SCAN+rVV10 force constants by finite differences in the DFT code, 2 runs (2 to 27 atoms): 29 to 1,251 s each on 8 vCPUs (AMD EPYC)."]}